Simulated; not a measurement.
{"formula": "Na2AmF6", "space_group": "P-1", "property": "relaxed structure and formation energy", "method": {"name": "r²SCAN", "program": "dft", "known_error": "On compounds of Pa to Cm in our tests, with or without rVV10, it missed over 50 measured formation enthalpies by 0.07 to 0.08 eV per atom and 147 volumes by 2.2% on average."}, "notes": ["DFT took every step of the relaxation. No distortion of lower symmetry was looked for, except any that an order of spins or orbitals brings, so the crystal may be unstable against one.", "The values with spin–orbit coupling rest on a further run, with no atom moved and the spins started along c. All the others leave it out. With Pa to Cm we haven't tested the coupling's effect on the formation energy against measurement, and it can differ much between functionals and between programs.", "The hull is built from a list of measured and predicted phases of these elements, in the same method. Most of those were relaxed by a learned potential and then loosely by DFT, which in a few left the potential's cell as it was.", "In our tests the cohesive energies of Th to Cm missed by up to 1 eV per atom.", "The density takes Am's mass number as 243.", "A label such as Na1 counts that element's sites, in the structure's order.", "The formation energy is relative to bcc Na, distorted double hcp Am (antiferromagnetic in r²SCAN, unlike the real metal) and F₂ molecules.", "Nearly all the compounds of Am from which the hull is built are copies of like elements' compounds, so a missing competing phase is likelier than usual.", "A partly filled 5f shell has several states in r²SCAN, and a calculation can end in one that is up to 0.1 eV per atom above the lowest, with another gap and another ranking of the magnetic orders. An order of the 5f electrons can distort a crystal far more here than it really does: in our tests it strained a cubic one by 3.5%. In our tests against measurement, r²SCAN bound trivalent americium too weakly, by about 0.8 eV for each Am atom, and tetravalent by 0.4. So it can make americium divalent where it really isn't.", "The moments on americium are the spins alone, without the orbital moment, which opposes the spin and is usually as large or larger. The real moments on americium, and their order, may be quite different, or they may vanish.", "Americium has no stable isotope, so this crystal is radioactive.", "With spin–orbit coupling a gap in r²SCAN is usually too narrow, so it needn't be nearer the real one than the gap without.", "r²SCAN can choose the wrong magnetic order, or give one to a crystal that really has none."], "caution": "Some of these results are doubtful; see the notes after them.", "values": {"formation_energy_eV_per_atom": -3.336, "energy_above_hull_meV_per_atom": 0, "cohesive_energy_eV_per_atom": 4.42, "band_gap_eV": 0.7, "gap_is_direct": true, "least_direct_gap_eV": 0.7, "density_g_per_cm3": 5.99, "volume_Å3_per_atom": 12.41, "magnetic_order": "ferromagnetic", "kind_of_order_is_decided_in_this_method": false, "net_moment_μB_per_formula_unit": 5.0, "formation_energy_with_spin_orbit_eV_per_atom": -3.385, "band_gap_with_spin_orbit_eV": 0.58, "dimensions_of_bonding": 3, "is_polar": false, "nearest_neighbours_Å": {"Am–F": 2.18, "Na–F": 2.24}, "neighbours": {"Na1": "9 F (8 at 2.24 to 2.58 and 1 at 3.01 Å)", "Na2 and Na3": "9 F at 2.31 to 2.77 Å", "Na4": "6 F at 2.25 to 2.42 Å [NaF₆ octahedron, angles 75 to 110°]", "Am1 and Am2": "9 F at 2.18 to 2.50 Å", "F1, F6 and F10": "1 Am at 2.18 to 2.21 Å and 3 Na at 2.25 to 2.47 Å", "F2, F4, F5 and F11": "2 Na at 2.28 to 2.58 Å and 2 Am at 2.26 to 2.47 Å", "F3 and F7": "1 Am at 2.19 to 2.22 Å and 4 Na at 2.37 to 2.77 Å", "F8": "2 Am at 2.33 and 2.50 Å and 2 Na at 2.33 and 2.62 Å", "F9": "2 Na at 2.24 and 2.46 Å and 2 Am at 2.33 and 2.38 Å", "F12": "1 Am at 2.18 Å and 4 Na (2 at 2.42, 1 at 2.52 and 1 at 3.01 Å)"}, "shortest_distances_of_other_pairs_Å": {"Na–Na": 3.15, "Na–Am": 3.43, "Am–Am": 3.94}, "lowest_mixture_of_other_formulas": [{"formula": "Na3AmF7", "space_group": "Cm", "share_of_atoms": 0.733, "formation_energy_eV_per_atom": -3.253, "structure_is_by_analogy": true}, {"formula": "NaAm2F9", "space_group": "Cc", "share_of_atoms": 0.267, "formation_energy_eV_per_atom": -3.453, "structure_is_by_analogy": true}], "energy_above_that_mixture_meV_per_atom": -30}, "structure": {"cell": {"a": 6.006, "b": 7.135, "c": 10.427, "alpha": 89.96, "beta": 89.32, "gamma": 90}, "sites": [["Na", "2i", 0.2409, 0.0798, 0.2427], ["Na", "2i", 0.246, 0.3737, 0.5846], ["Na", "2i", 0.249, 0.6294, 0.9179], ["Na", "2i", 0.2541, 0.521, 0.2452], ["Am", "2i", 0.2467, 0.1371, 0.9082], ["Am", "2i", 0.2514, 0.8545, 0.575], ["F", "2i", 0.0052, 0.6375, 0.1062], ["F", "2i", 0.0123, 0.8852, 0.9163], ["F", "2i", 0.0514, 0.6781, 0.7043], ["F", "2i", 0.0875, 0.1004, 0.713], ["F", "2i", 0.1429, 0.1114, 0.4605], ["F", "2i", 0.1527, 0.6326, 0.4423], ["F", "2i", 0.3493, 0.3214, 0.0683], ["F", "2i", 0.3707, 0.9016, 0.0697], ["F", "2i", 0.3896, 0.8857, 0.7815], ["F", "2i", 0.4036, 0.3674, 0.8027], ["F", "2i", 0.4786, 0.8947, 0.403], ["F", "2i", 0.4971, 0.6361, 0.6084]], "relaxed_in": "r²SCAN", "before_relaxation": {"source": "a guess, made by putting other elements into another crystal's structure, with its cell estimated from like compounds, by learned potentials and a fit to DFT's volumes", "left_out_as_compressed": true, "compared_with": "the relaxed cell, which is over 3% larger"}}, "notes_on_the_results": {"notes": ["Opposed spins lay about as low or lower in the rougher runs, and that order may not have been relaxed in the structure by which parallel spins then gained, so the kind of order isn't decided.", "The crystal's relaxation began in space group P-3 with 18 atoms in the primitive cell, and didn't keep that symmetry.", "Through its 6 to 9 F, each Na shares faces with 0 to 1 Na and 0 to 3 Am, edges with 3 to 8 Na and 0 to 3 Am, and corners with 0 to 6 Na and 0 to 6 Am. Through its 9 F, Am1 shares faces with 3 Na, edges with 5 Na and 3 Am, and corners with 3 Na. Through its 9 F, Am2 shares faces with 4 Na, edges with 4 Na and 3 Am, and corners with 3 Na.", "Another structure of this formula, one built by analogy with a form of Na₂UF₆, in space group P-3, lies 7 meV per atom above the crystal.", "The band gap is direct, at the zone-boundary point k = (0.5, 0, 0). Both edges of the gap belong to the majority spin. The valence bands are as high at the zone-boundary point k = (0.5, 0.5, 0), to within 0.01 eV. r²SCAN puts the filled 5f levels of americium too high and the empty ones too low, so the real gap may be much wider than r²SCAN's, as it was by 1.5 to 2 eV in our tests of three dioxides. Here k is in the reciprocal axes of the conventional cell.", "Spin–orbit coupling changes the gap by at most a third, and on average narrows the direct gaps by under a third of the least one, so the bands are taken not to be inverted by it. Its band edges weren't searched for again with spin–orbit coupling, so its gap with that may be too wide."]}, "run_times": {"relaxation_and_ground_state": ["r²SCAN single point, 2 runs (18 atoms, 4×4×4 k-mesh, spin-polarised): 34 s (light settings) and 63 s on 4 vCPUs (Intel Xeon).", "r²SCAN single point, 23 runs (spin-polarised): from 11 s (18 atoms, 100 k-points, light settings) to 20 min (72 atoms, 48 k-points, light settings) on 16 vCPUs, summing to 51 min.", "r²SCAN relaxation, 5 runs (spin-polarised): from 2.2 min (18 atoms, 192 k-points, 9 steps) to 30 min (72 atoms, 24 k-points, 17 steps) on 16 vCPUs (Intel Xeon), summing to 79 min.", "r²SCAN single point with band energies, 3 runs (36 atoms, spin-polarised): from 1.9 min (24 k-points, bands at 16 k-points) to 6.4 min (90 k-points, bands at 177 k-points) on 16 vCPUs (Intel Xeon), summing to 14 min.", "r²SCAN+SOC single point with band energies (36 atoms, 24 k-points, bands at 16 k-points): 12 min on 16 vCPUs (Intel Xeon).", "Together these used 42 vCPU-hours."]}}